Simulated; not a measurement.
{"material": "amorphous SiO₂/largely crystalline HfO₂ with an oxide layer of 75% Yb and 25% Be", "family": "dipole layers between amorphous silica and largely crystalline hafnia", "design": {"dopant": "Be", "codopant": "Yb", "share": 75}, "added_cations_1e14_per_cm2": {"Be": 1.81, "Yb": 5.44}, "method": "Learned potentials made this structure. NEP89 quenched the two films, and PET-MAD relaxed them, and then, with every mass set to 25 u, melted the middle of the stack at 5000 K, held it at 3200 K for 4.5 ps, cooled it to 1400 K in 9 ps and then to 100 K, and relaxed it. r²SCAN in VASP at 420 eV (PAW, Γ point, dipole correction) then relaxed it for up to 12 steps, towards 0.12 eV/Å. Atoms tagged 0 stayed where the potentials put them, and those tagged 2 moved as one body. A threshold shift is the vacuum step of a blank, which is the same stack with a layer of HfO₂, less this stack's. The learned potential is poor for open 4f shells, so it melted Lu in place of Yb, and only the DFT relaxation tells the two apart. There Yb is trivalent, with its 4f electrons held in the core, so their levels are left out of the gap. Our DFT code has no PAW file of Eu, Gd or Yb with 4f in the core, so VASP calculated these cells. The undoped ones are our DFT code's.", "check_against_measurements": "This method missed its check: for six elements, differences between mean shifts were 0.32 V off, where 0.25 was allowed and predicting no change gives 0.44. That supports a large change's direction, and not its size. The other quantities are unchecked. No measured shift was compared for Be. No measured shift was compared for Yb.", "limits": "There is no silicon channel, gate metal or fixed charge, and the layer was put at the interface by hand. The potentials have no explicit long-range electrostatics. PET-MAD's energies favour large dipoles more than r²SCAN's do, so it probably exaggerates differences between layers. The slab's free faces can set its gap. The melt's height is fixed by an assumed volume for each oxide, which the added thickness mostly repeats.", "note": "This is one small glass. Its step scatters from glass to glass by 0.6 to 1.2 V, depending on the layer, so only the mean of many is a prediction. A state's shares are of its weight inside VASP's PAW spheres, and another division would give other shares.", "zero_of_the_shifts": "The blank only adds HfO₂ to HfO₂, which should shift nothing, yet its vacuum step lies 0.26 ± 0.05 V from that of the stack with no layer, for an unknown cause. So the zero of these shifts is unsure by about that much, and those from the blank were mostly more negative than the measured ones.", "threshold_shift_of_all_cells_V": {"mean": -0.31, "standard_error": 0.082, "cells": 125, "mean_from_the_stack_with_no_layer": -0.051}, "r2SCAN": {"vacuum_step_hafnia_less_silica_eV": -1.065, "slab_gap_eV": 4.226, "highest_filled_state_shares": {"O": 0.94, "Si": 0.0, "Hf": 0.06, "Yb": 0.0, "Be": 0.0}, "lowest_empty_state_shares": {"O": 0.19, "Si": 0.01, "Hf": 0.73, "Yb": 0.06, "Be": 0.0}, "threshold_shift_V": -0.776, "largest_force_left_eV_per_angstrom": 0.255, "dopants": {"Be": {"effective_coordination_number": 3.16, "oxygen_bond_angstrom": 1.588, "share_of_its_oxygens_on_Si": 0.57, "share_of_its_oxygens_on_Hf": 0.57}, "Yb": {"effective_coordination_number": 4.95, "oxygen_bond_angstrom": 2.176, "share_of_its_oxygens_on_Si": 0.73, "share_of_its_oxygens_on_Hf": 0.54}}, "Si_O_Si_bridges": 36, "oxygens_on_one_Si": 24, "O_O_bonds": 0}, "structure_from_the_learned_potentials": {"cell_angstrom": [10.5, 10.5, 29.0], "elements": "O Si O Si O O Si Si O Si O Si O O O O Si O O O O Si Si O O O Si O O O O O Si O O O O Si O O O O Si O O Si Si Si O O O Si O O Si O O O O O O Si Si O O O O O Si Si Si Si O Hf O O Hf O O O Hf Hf O O O Hf O Hf O Hf O O Hf O O O O Hf O O O O O Hf Hf O O Hf Hf O O Hf Hf O Hf O O Hf O O O O O O O O Hf O Hf O Hf O O O O O O Hf O O O Hf Hf Hf O O O O O Yb O O O Yb Yb Yb Yb O Be O O Be Yb", "tags": "0011100001111100010101111001100101010111011010111111001101100000000000111122222221121211112122221211111121212222222221211112222111221212111121111111111111111111111", "positions_angstrom": [[10.264, 2.8, 5.523], [2.263, 7.018, 7.067], [2.968, 1.768, 16.134], [7.807, 0.473, 13.622], [4.102, 7.76, 10.698], [3.798, 2.827, 8.312], [10.419, 5.594, 7.563], [8.931, 3.667, 6.032], [3.517, 6.931, 6.064], [6.146, 9.581, 17.3], [4.198, 0.948, 10.063], [3.543, 2.42, 9.842], [7.218, 3.515, 11.601], [5.796, 9.703, 11.036], [2.628, 7.058, 8.648], [5.298, 7.05, 7.888], [6.586, 6.3, 8.48], [8.31, 9.406, 13.692], [7.691, 7.498, 8.545], [9.07, 6.451, 10.708], [1.378, 5.684, 6.884], [9.858, 2.248, 14.897], [5.077, 8.452, 11.75], [9.174, 2.419, 10.046], [0.377, 0.17, 11.187], [4.754, 1.205, 6.371], [3.985, 2.627, 6.708], [6.816, 1.381, 10.004], [9.555, 3.856, 14.893], [5.816, 10.239, 8.341], [1.142, 0.468, 6.153], [6.209, 7.53, 12.397], [9.658, 3.0, 8.593], [4.298, 8.85, 13.195], [2.437, 2.69, 6.159], [4.073, 2.157, 13.313], [10.167, 6.987, 8.339], [9.343, 5.599, 12.048], [4.278, 3.433, 10.931], [5.758, 3.14, 19.027], [7.506, 3.908, 5.245], [1.548, 8.47, 10.617], [5.648, 0.296, 9.849], [3.308, 9.922, 7.463], [1.742, 8.038, 13.386], [5.055, 7.336, 6.301], [0.503, 9.588, 10.048], [9.059, 7.465, 9.411], [6.3, 5.772, 9.938], [8.233, 1.17, 12.21], [9.509, 8.91, 9.929], [3.757, 3.511, 12.478], [1.452, 8.335, 6.559], [1.031, 9.946, 8.56], [2.622, 7.309, 10.223], [2.009, 2.381, 10.153], [5.306, 8.948, 6.077], [2.124, 6.17, 11.237], [6.263, 0.41, 14.107], [5.923, 6.235, 5.435], [10.247, 4.506, 8.745], [1.723, 9.815, 7.138], [6.281, 4.722, 6.007], [6.855, 5.044, 7.496], [4.933, 3.802, 6.079], [8.547, 2.899, 7.414], [9.44, 5.187, 6.341], [0.447, 2.175, 8.008], [0.943, 2.064, 6.438], [4.836, 10.209, 7.036], [3.025, 8.585, 14.219], [7.77, 2.186, 11.001], [5.095, 9.354, 16.047], [4.706, 1.592, 15.055], [0.74, 6.513, 23.691], [0.734, 8.955, 23.753], [9.489, 2.567, 23.33], [2.485, 6.562, 21.733], [4.235, 6.512, 23.69], [2.486, 1.315, 21.748], [2.485, 7.808, 23.322], [0.818, 4.331, 13.748], [0.238, 1.819, 16.178], [9.486, 9.287, 21.94], [7.517, 8.936, 16.7], [5.988, 2.567, 23.33], [9.752, 10.217, 17.979], [6.03, 1.31, 19.58], [0.702, 10.367, 20.183], [2.463, 5.705, 19.518], [5.983, 6.566, 21.732], [0.305, 9.151, 15.878], [0.738, 5.149, 22.214], [2.486, 4.033, 21.933], [7.737, 8.955, 23.755], [0.737, 3.711, 23.749], [2.43, 7.293, 18.474], [9.486, 7.811, 23.323], [4.34, 5.382, 20.116], [2.144, 4.451, 15.246], [6.188, 6.394, 14.986], [1.498, 1.74, 18.379], [4.339, 0.354, 20.046], [9.54, 0.928, 19.516], [4.236, 10.401, 22.231], [9.076, 2.735, 18.992], [9.489, 6.563, 21.736], [9.378, 8.414, 17.261], [7.738, 10.403, 22.233], [5.988, 4.037, 21.935], [7.738, 1.269, 23.708], [2.487, 2.564, 23.331], [0.736, 10.401, 22.231], [9.49, 4.033, 21.931], [7.74, 5.149, 22.212], [0.74, 1.268, 23.707], [4.234, 8.953, 23.751], [1.663, 3.361, 16.979], [4.238, 1.267, 23.706], [5.461, 8.644, 18.425], [7.6, 4.975, 17.447], [9.177, 7.12, 15.577], [2.786, 4.267, 18.245], [5.988, 9.291, 21.943], [7.74, 3.712, 23.745], [5.987, 1.319, 21.748], [5.986, 7.809, 23.322], [2.663, 10.007, 14.88], [5.975, 5.056, 18.913], [7.677, 5.205, 20.038], [4.236, 5.149, 22.214], [2.485, 9.288, 21.94], [7.733, 0.278, 20.052], [9.487, 1.314, 21.75], [9.471, 7.14, 18.81], [7.735, 6.514, 23.686], [2.664, 9.816, 17.854], [2.427, 0.473, 19.488], [0.452, 5.454, 20.071], [0.086, 6.339, 12.977], [4.236, 3.71, 23.747], [9.178, 4.655, 18.651], [1.57, 0.214, 16.424], [3.934, 7.9, 17.35], [8.582, 1.309, 14.785], [0.418, 2.237, 13.664], [4.474, 4.813, 13.138], [10.06, 4.169, 11.97], [6.181, 0.642, 17.676], [4.436, 5.218, 15.345], [8.104, 5.678, 13.064], [5.388, 3.304, 15.535], [0.12, 4.536, 17.333], [10.105, 8.293, 14.103], [6.226, 5.341, 11.898], [6.383, 8.43, 14.449], [7.995, 5.383, 15.356], [3.415, 7.44, 15.342], [9.912, 6.701, 20.209], [4.831, 6.078, 17.435], [2.146, 3.676, 12.487], [1.425, 6.96, 12.303], [0.515, 2.189, 11.452]]}, "structure_after_r2SCAN": {"cell_angstrom": [10.5, 10.5, 29.0], "elements": "O Si O Si O O Si Si O Si O Si O O O O Si O O O O Si Si O O O Si O O O O O Si O O O O Si O O O O Si O O Si Si Si O O O Si O O Si O O O O O O Si Si O O O O O Si Si Si Si O Hf O O Hf O O O Hf Hf O O O Hf O Hf O Hf O O Hf O O O O Hf O O O O O Hf Hf O O Hf Hf O O Hf Hf O Hf O O Hf O O O O O O O O Hf O Hf O Hf O O O O O O Hf O O O Hf Hf Hf O O O O O Yb O O O Yb Yb Yb Yb O Be O O Be Yb", "tags": "0011100001111100010101111001100101010111011010111111001101100000000000111122222221121211112122221211111121212222222221211112222111221212111121111111111111111111111", "positions_angstrom": [[10.264, 2.8, 5.523], [2.263, 7.018, 7.067], [3.066, 1.976, 16.135], [7.901, 0.64, 13.622], [4.086, 8.347, 10.466], [3.798, 2.827, 8.312], [10.419, 5.594, 7.563], [8.931, 3.667, 6.032], [3.517, 6.931, 6.064], [6.377, 9.788, 17.297], [4.228, 0.947, 10.046], [3.575, 2.423, 9.844], [7.358, 3.653, 11.616], [6.035, 9.912, 11.049], [2.628, 7.058, 8.648], [5.298, 7.05, 7.888], [6.586, 6.3, 8.48], [8.378, 9.561, 13.687], [7.691, 7.498, 8.545], [9.098, 6.529, 10.672], [1.378, 5.684, 6.884], [10.032, 2.466, 14.853], [5.121, 8.72, 11.64], [9.225, 2.448, 10.062], [0.451, 0.183, 11.197], [4.754, 1.205, 6.371], [3.985, 2.627, 6.708], [6.809, 1.602, 9.918], [9.748, 4.075, 14.795], [5.816, 10.239, 8.341], [1.142, 0.468, 6.153], [6.149, 7.663, 12.269], [9.658, 3.0, 8.593], [4.401, 9.134, 13.102], [2.437, 2.69, 6.159], [4.182, 2.242, 13.314], [10.167, 6.987, 8.339], [9.52, 5.757, 12.014], [4.368, 3.42, 10.89], [6.133, 3.45, 18.949], [7.506, 3.908, 5.245], [1.388, 8.324, 10.629], [5.725, 0.415, 9.809], [3.308, 9.922, 7.463], [1.863, 8.356, 13.342], [5.055, 7.336, 6.301], [0.477, 9.601, 10.044], [9.064, 7.527, 9.376], [6.271, 5.809, 9.948], [8.266, 1.257, 12.158], [9.463, 9.0, 9.867], [3.91, 3.579, 12.444], [1.452, 8.335, 6.559], [1.031, 9.946, 8.56], [2.758, 7.449, 10.189], [2.041, 2.379, 10.162], [5.306, 8.948, 6.077], [2.601, 6.42, 11.407], [6.378, 0.609, 14.135], [5.923, 6.235, 5.435], [10.247, 4.506, 8.745], [1.723, 9.815, 7.138], [6.281, 4.722, 6.007], [6.855, 5.044, 7.496], [4.933, 3.802, 6.079], [8.547, 2.899, 7.414], [9.44, 5.187, 6.341], [0.447, 2.175, 8.008], [0.943, 2.064, 6.438], [4.836, 10.209, 7.036], [3.163, 8.854, 14.174], [7.799, 2.297, 10.977], [5.393, 9.479, 16.003], [4.792, 1.723, 15.067], [1.108, 6.866, 23.577], [1.103, 9.307, 23.639], [9.857, 2.92, 23.216], [2.853, 6.915, 21.618], [4.603, 6.864, 23.576], [2.854, 1.667, 21.634], [2.854, 8.161, 23.208], [1.037, 4.528, 13.651], [0.395, 2.085, 16.156], [9.854, 9.64, 21.825], [7.829, 9.23, 16.857], [6.356, 2.919, 23.216], [10.288, 10.46, 17.86], [6.392, 1.622, 19.485], [1.071, 10.674, 20.107], [2.796, 5.934, 19.404], [6.351, 6.919, 21.618], [0.495, 9.401, 15.702], [1.107, 5.502, 22.1], [2.854, 4.385, 21.819], [8.105, 9.308, 23.64], [1.105, 4.064, 23.635], [2.647, 7.475, 18.309], [9.854, 8.163, 23.209], [4.671, 5.674, 20.012], [2.347, 4.65, 15.154], [6.403, 6.511, 14.877], [1.662, 2.003, 18.362], [4.688, 0.699, 19.966], [9.966, 1.239, 19.381], [4.605, 10.754, 22.116], [9.46, 3.052, 18.942], [9.857, 6.915, 21.622], [9.678, 8.667, 17.174], [8.106, 10.755, 22.119], [6.356, 4.39, 21.821], [8.106, 1.622, 23.593], [2.855, 2.917, 23.217], [1.105, 10.754, 22.117], [9.858, 4.385, 21.817], [8.108, 5.502, 22.098], [1.108, 1.62, 23.593], [4.603, 9.306, 23.637], [1.862, 3.592, 16.91], [4.606, 1.62, 23.592], [5.636, 8.847, 18.392], [7.894, 5.248, 17.395], [9.389, 7.366, 15.533], [3.024, 4.462, 18.167], [6.356, 9.644, 21.829], [8.108, 4.064, 23.631], [6.355, 1.671, 21.634], [6.354, 8.162, 23.208], [2.902, 10.244, 14.946], [6.313, 5.36, 18.838], [8.015, 5.525, 19.951], [4.604, 5.501, 22.1], [2.854, 9.64, 21.826], [8.129, 0.624, 19.909], [9.856, 1.666, 21.636], [9.807, 7.42, 18.72], [8.103, 6.867, 23.571], [2.909, 10.076, 17.823], [2.779, 0.788, 19.4], [0.798, 5.749, 19.973], [0.291, 6.548, 12.844], [4.604, 4.063, 23.633], [9.503, 4.966, 18.576], [1.669, 0.425, 16.469], [4.168, 8.102, 17.244], [8.773, 1.5, 14.7], [0.605, 2.41, 13.634], [4.677, 4.856, 13.1], [10.225, 4.322, 11.929], [6.338, 0.864, 17.625], [4.625, 5.345, 15.279], [8.305, 5.899, 13.057], [5.475, 3.431, 15.539], [0.362, 4.842, 17.195], [10.242, 8.498, 13.994], [6.402, 5.5, 11.942], [6.444, 8.543, 14.287], [8.261, 5.615, 15.32], [3.656, 7.669, 15.219], [10.276, 7.009, 20.106], [5.076, 6.301, 17.331], [2.304, 3.805, 12.417], [1.604, 7.313, 12.173], [0.561, 2.25, 11.473]]}, "run_times": ["melt and quench of 2 cells with the learned potential PET-MAD, 64 runs (163 atoms): 3,358 to 9,322 s each on 4 vCPUs (AMD EPYC).", "r²SCAN relaxation in VASP, 128 runs (163 atoms): 1,114 to 22,033 s each on 16 vCPUs (AMD EPYC, Intel Xeon).", "HSE06 single point in VASP, 4 runs (163 atoms): 1,211 to 2,397 s each on 16 vCPUs (AMD EPYC, Intel Xeon)."]}